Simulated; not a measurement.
{"formula": "Pb2CeCrO6", "space_group": "P2_1/c", "property": "electric field gradients and quadrupole couplings", "method": {"name": "r²SCAN+U (U = 1 eV on Ce and 1 eV on Cr)", "program": "dft", "known_error": "In our tests on 74 crystals, none a known magnet or with a U, 83 quadrupole couplings lay typically 10% from the measured ones, but small ones can be far off, and in four salts with nearly degenerate d orbitals Fe's Mössbauer splittings were mostly 1.6 to 3 times too large."}, "notes": ["The gradients are for atoms at rest. Vzz is the tensor's principal value of largest size. A coupling is the size of eQVzz/h, for the isotope's tabulated quadrupole moment Q (Stone, IAEA, INDC(NDS)-0833, 2021). A site's number counts its element's sites in the structure's order.", "Spin–orbit coupling is left out, which can move the gradients at and beside Pb and Ce. In our tests it moved some heavy elements' by next to nothing, and Bi's in Bi₂Se₃ by over half.", "We haven't compared a gradient at Pb with measurement, so the known error doesn't cover it.", "The gradients are those of the magnetic state, whose order, uneven filling of the orbitals or slight distortion can give a site a gradient or an asymmetry that the structure's symmetry forbids. Where it makes a site's atoms differ, the largest is given. An NQR line leaves out the hyperfine field of that order, which would split it.", "The remaining notes are on the crystal's structure and ground state.", "r²SCAN+U can choose the wrong magnetic order, or give one to a crystal that really has none."], "caution": "Some of these results are doubtful; see the notes after them.", "structure": {"cell": {"a": 5.828, "b": 5.695, "c": 9.984, "beta": 122.52}, "sites": [["Pb", "4e", 0.2951, 0.039, 0.7615], ["Ce", "2a", 0, 0, 0], ["Cr", "2d", 0.5, 0, 0.5], ["O", "4e", 0.2264, 0.1915, 0.4901], ["O", "4e", 0.3088, 0.7224, 0.4924], ["O", "4e", 0.3168, 0.0173, 0.2644]], "relaxed_in": "r²SCAN+U (U = 1 eV on Ce and 1 eV on Cr)", "starting_structure": "a calculated one from the Alexandria database"}, "values": {"sites": {"Pb": {"Vzz_1e21_V_per_m2": -13.5, "asymmetry": 0.29}, "Ce": {"Vzz_1e21_V_per_m2": null}, "Cr": {"Vzz_1e21_V_per_m2": -6.08, "asymmetry": 0.4, "isotope": "53Cr", "quadrupole_coupling_size_MHz": 22.0, "highest_NQR_line_MHz": 11.3}, "O1": {"Vzz_1e21_V_per_m2": -2.05, "asymmetry": 0.86, "Vzz_axis": "at 87° to its shortest bond (to Cr)", "isotope": "17O", "quadrupole_coupling_size_MHz": 1.27, "highest_NQR_line_MHz": 0.344}, "O2": {"Vzz_1e21_V_per_m2": 2.11, "asymmetry": 0.67, "Vzz_axis": "at 15° to its shortest bond (to Cr)", "isotope": "17O", "quadrupole_coupling_size_MHz": 1.31, "highest_NQR_line_MHz": 0.366}, "O3": {"Vzz_1e21_V_per_m2": -1.99, "asymmetry": 0.9, "Vzz_axis": "at 74° to its shortest bond (to Cr)", "isotope": "17O", "quadrupole_coupling_size_MHz": 1.23, "highest_NQR_line_MHz": 0.332}}}, "ground_state": {"method": "r²SCAN+U", "program": "dft", "energy_above_hull_meV_per_atom": 163, "magnetic_order": "ferromagnetic", "kind_of_order_is_decided_in_this_method": false}, "notes_on_the_results": {"notes": ["In 10²¹ V/m², Vzz comes out as −12.5 (asymmetry 0.42) at Ce. That isn't given as a value, since the f shell may be partly filled, and this calculation can't be relied on for which of its orbitals are filled.", "By Löwdin's projections, O1's p orbital along the axis of Vzz holds 1.68 electrons, and the two across it 1.60 each on average; O2's p orbital along the axis of Vzz holds 1.59 electrons, and the two across it 1.65 each on average; O3's p orbital along the axis of Vzz holds 1.68 electrons, and the two across it 1.63 each on average. These counts move charge from anions to cations, so they compare only between sites with like neighbours, and to about 0.03 electron. In our tests an imbalance of under 0.2 electron followed the gradient poorly.", "Where the asymmetry is near 1, Vzz's sign and axis say little.", "The remaining notes are on the crystal's structure and ground state.", "The magnetic order is undecided, since the lowest states are too close to rank with confidence.", "The gap depends on the order: in r²SCAN+U and on the same k-points, another state, with opposed spins and no net moment, has a gap of 0.41 eV.", "The electrons with a U may settle in several states, and this is the lowest that a search found in this cell.", "In our tests on oxides of tetravalent or pentavalent Cr, so narrow a gap in r²SCAN with a U was typically a quarter of HSE06's. So it may be several times too narrow, though the only one that we could set against measurement was too wide."]}, "run_times": {"this_property": ["r²SCAN+U single point with electric field gradients, 2 runs (20 atoms, spin-polarised): 3.6 min (336 k-points) and 4.0 min (648 k-points) on 16 vCPUs (Intel Xeon).", "r²SCAN+U single point (20 atoms, 336 k-points, spin-polarised): 2.1 min on 16 vCPUs (Intel Xeon).", "Together these used 2.6 vCPU-hours."]}}